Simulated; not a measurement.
{"material": "amorphous SiO₂/largely crystalline HfO₂ with an oxide layer of 75% Y and 25% Li", "family": "dipole layers between amorphous silica and largely crystalline hafnia", "design": {"dopant": "Li", "codopant": "Y", "share": 75}, "added_cations_1e14_per_cm2": {"Li": 1.81, "Y": 5.44}, "method": "Learned potentials made this structure. NEP89 quenched the two films, and PET-MAD relaxed them, and then, with every mass set to 25 u, melted the middle of the stack at 5000 K, held it at 3200 K for 4.5 ps, cooled it to 1400 K in 9 ps and then to 100 K, and relaxed it. r²SCAN at 500 eV (PAW, Γ point, dipole correction) then relaxed it for up to 12 steps, towards 0.12 eV/Å. Atoms tagged 0 stayed where the potentials put them, and those tagged 2 moved as one body. The undoped stacks' and crystalline oxides' values were calculated beforehand in the DFT code, with the same PAW files. A threshold shift is the vacuum step of a blank, which is the same stack with a layer of HfO₂, less this stack's.", "check_against_measurements": "This method missed its check: for six elements, differences between mean shifts were 0.32 V off, where 0.25 was allowed and predicting no change gives 0.44. That supports a large change's direction, and not its size. The other quantities are unchecked. No measured shift was compared for Li. Measured with Y alone, in other stacks: −0.14 V for 0.1 nm of its oxide, and −0.22 V for 0.7 nm (Zheng et al., IEEE Transactions on Electron Devices, 2022).", "limits": "There is no silicon channel, gate metal or fixed charge, and the layer was put at the interface by hand. The potentials have no explicit long-range electrostatics. PET-MAD's energies favour large dipoles more than r²SCAN's do, so it probably exaggerates differences between layers. The slab's free faces can set its gap. The melt's height is fixed by an assumed volume for each oxide, which the added thickness mostly repeats.", "note": "This is one small glass. Its step scatters from glass to glass by 0.6 to 1.2 V, depending on the layer, so only the mean of many is a prediction. A state's shares are as the DFT code divides it among the atoms, and another division would give other shares.", "zero_of_the_shifts": "The blank only adds HfO₂ to HfO₂, which should shift nothing, yet its vacuum step lies 0.26 ± 0.05 V from that of the stack with no layer, for an unknown cause. So the zero of these shifts is unsure by about that much, and those from the blank were mostly more negative than the measured ones.", "threshold_shift_of_all_cells_V": {"mean": -0.529, "standard_error": 0.073, "cells": 128, "mean_from_the_stack_with_no_layer": -0.265}, "r2SCAN": {"vacuum_step_hafnia_less_silica_eV": -0.207, "slab_gap_eV": 4.142, "highest_filled_state_shares": {"O": 0.94, "Si": 0.0, "Hf": 0.01, "Y": 0.04, "Li": 0.0}, "lowest_empty_state_shares": {"O": 0.6, "Si": 0.17, "Hf": 0.2, "Y": 0.01, "Li": 0.01}, "threshold_shift_V": -0.847, "largest_force_left_eV_per_angstrom": 0.117, "dopants": {"Li": {"effective_coordination_number": 2.37, "oxygen_bond_angstrom": 1.863, "share_of_its_oxygens_on_Si": 1.0, "share_of_its_oxygens_on_Hf": 0.0}, "Y": {"effective_coordination_number": 5.32, "oxygen_bond_angstrom": 2.267, "share_of_its_oxygens_on_Si": 0.37, "share_of_its_oxygens_on_Hf": 0.67}}, "Si_O_Si_bridges": 43, "oxygens_on_one_Si": 10, "O_O_bonds": 0}, "structure_from_the_learned_potentials": {"cell_angstrom": [10.5, 10.5, 29.0], "elements": "O Si O O O Si Si Si Si O O Si O O Si O O Si O O O Si O O O O O Si Si Si O O O O O Si O Si O Si O O O Si Si O O O Si Si O O Si O Si O O O O O O Si O O Si O O O O O O Si Hf O O Hf O Hf O Hf O O Hf O Hf O O O O O Hf Hf Hf O O Hf O O O Hf O Hf O Hf O O O O Hf Hf Hf Hf O Hf O O O Hf O O O O O Hf O Hf O O O O Hf O O O O Hf O O O O O Hf O O Y O O Y Y Y O Y O O O Li Li Y O O O O", "tags": "000101101000011110101101111000110100010111000001100111101000011001010111222211211122221111112221221122221111221112222112212122111112211121222211111111111111111111", "positions_angstrom": [[9.705, 2.914, 5.537], [5.353, 4.503, 6.948], [2.316, 9.972, 6.061], [6.544, 3.848, 11.151], [0.91, 6.389, 7.877], [1.162, 4.0, 10.897], [4.669, 9.545, 11.77], [0.956, 6.766, 6.278], [0.021, 7.476, 10.878], [6.154, 0.969, 8.143], [7.594, 1.298, 5.975], [10.492, 2.656, 8.687], [0.578, 3.699, 7.591], [7.592, 8.392, 10.838], [7.731, 3.61, 12.38], [10.346, 9.02, 10.561], [1.981, 10.474, 10.486], [9.18, 1.547, 6.313], [5.322, 10.258, 10.428], [6.654, 5.392, 6.568], [10.448, 7.111, 12.422], [2.423, 1.55, 10.17], [1.204, 1.643, 9.065], [8.652, 4.977, 12.531], [7.985, 7.959, 13.562], [5.918, 9.179, 12.765], [2.105, 4.875, 9.85], [7.882, 5.614, 7.574], [3.874, 9.891, 6.598], [2.011, 6.292, 9.063], [0.748, 4.71, 12.255], [6.47, 6.228, 10.242], [5.508, 2.968, 6.43], [4.564, 3.992, 17.825], [10.183, 0.298, 5.964], [0.75, 9.684, 6.527], [4.953, 0.424, 5.895], [7.817, 7.117, 9.893], [9.308, 1.839, 7.912], [4.464, 5.705, 15.364], [9.757, 0.776, 10.186], [7.256, 3.176, 13.847], [0.666, 5.363, 5.455], [6.073, 1.426, 6.577], [3.725, 6.947, 6.76], [9.153, 5.271, 6.729], [5.13, 4.514, 8.569], [1.53, 7.284, 10.235], [10.083, 5.612, 13.033], [10.303, 4.247, 6.27], [4.221, 5.457, 6.303], [10.352, 3.558, 10.025], [0.454, 10.261, 9.708], [8.155, 10.402, 12.293], [6.366, 4.667, 9.75], [3.804, 10.355, 8.162], [8.614, 2.412, 11.76], [2.442, 7.147, 5.824], [4.506, 8.368, 6.523], [0.769, 9.697, 8.16], [0.193, 8.203, 6.061], [7.515, 8.93, 12.407], [3.966, 8.196, 11.339], [7.91, 7.113, 8.224], [4.909, 0.551, 9.112], [2.071, 2.678, 11.26], [7.689, 4.542, 8.795], [3.943, 1.768, 9.686], [3.37, 6.848, 8.357], [3.785, 10.433, 12.815], [9.35, 6.595, 10.182], [9.278, 0.948, 11.783], [0.958, 6.664, 23.107], [0.95, 2.662, 21.539], [0.958, 5.187, 21.723], [4.456, 1.41, 23.119], [8.256, 0.846, 18.173], [2.653, 10.183, 17.876], [2.708, 5.513, 23.539], [0.61, 2.178, 16.34], [10.296, 5.784, 14.598], [5.983, 1.435, 16.483], [6.206, 4.073, 22.013], [6.208, 0.262, 23.545], [0.954, 1.407, 23.118], [7.954, 10.44, 21.724], [6.229, 3.855, 19.88], [0.847, 0.72, 17.752], [2.688, 9.184, 19.853], [5.877, 5.979, 16.24], [6.286, 5.09, 18.01], [4.465, 2.665, 19.471], [7.956, 6.663, 23.109], [4.453, 7.91, 21.531], [0.956, 10.442, 21.717], [9.555, 4.867, 18.147], [2.705, 2.704, 23.493], [7.951, 2.663, 21.533], [9.703, 8.486, 16.035], [9.726, 9.923, 17.434], [6.209, 7.953, 23.487], [7.955, 1.411, 23.117], [4.457, 10.438, 21.73], [2.706, 4.071, 22.017], [7.594, 3.58, 17.744], [0.816, 5.884, 17.843], [2.875, 3.941, 19.863], [1.16, 8.642, 17.696], [6.206, 9.325, 22.015], [9.705, 9.328, 22.003], [6.302, 10.328, 17.714], [2.668, 4.973, 18.084], [6.22, 9.258, 15.877], [4.457, 6.658, 23.114], [2.7, 7.956, 23.484], [9.698, 2.707, 23.495], [7.952, 7.913, 21.524], [0.915, 7.566, 19.403], [2.024, 3.368, 17.143], [9.707, 5.518, 23.537], [4.455, 5.187, 21.724], [9.678, 6.482, 19.659], [9.706, 7.958, 23.474], [4.476, 7.964, 19.499], [4.453, 2.659, 21.534], [2.705, 9.324, 22.009], [6.028, 6.608, 19.274], [9.764, 3.629, 16.524], [9.433, 3.671, 19.713], [3.202, 6.124, 16.389], [7.991, 7.698, 19.403], [9.707, 0.263, 23.535], [6.206, 5.511, 23.537], [9.745, 9.032, 19.627], [6.014, 1.294, 19.353], [7.764, 2.363, 19.419], [2.702, 0.261, 23.538], [6.289, 9.062, 19.9], [7.956, 5.19, 21.722], [0.958, 7.912, 21.52], [6.203, 2.704, 23.488], [9.704, 4.075, 22.018], [3.527, 1.405, 18.307], [3.277, 0.027, 15.995], [3.872, 2.345, 16.057], [8.085, 6.199, 17.718], [4.522, 9.201, 17.945], [1.032, 7.246, 15.695], [4.377, 9.008, 14.723], [7.686, 7.666, 15.687], [9.537, 0.877, 15.876], [1.753, 0.123, 13.716], [4.365, 4.158, 14.987], [1.87, 1.96, 14.872], [4.543, 6.827, 14.198], [4.572, 6.773, 12.333], [2.858, 8.684, 10.034], [7.851, 2.359, 15.767], [2.871, 6.676, 19.29], [2.108, 8.621, 14.515], [7.841, 8.871, 17.772], [0.064, 0.793, 12.692]]}, "structure_after_r2SCAN": {"cell_angstrom": [10.5, 10.5, 29.0], "elements": "O Si O O O Si Si Si Si O O Si O O Si O O Si O O O Si O O O O O Si Si Si O O O O O Si O Si O Si O O O Si Si O O O Si Si O O Si O Si O O O O O O Si O O Si O O O O O O Si Hf O O Hf O Hf O Hf O O Hf O Hf O O O O O Hf Hf Hf O O Hf O O O Hf O Hf O Hf O O O O Hf Hf Hf Hf O Hf O O O Hf O O O O O Hf O Hf O O O O Hf O O O O Hf O O O O O Hf O O Y O O Y Y Y O Y O O O Li Li Y O O O O", "tags": "000101101000011110101101111000110100010111000001100111101000011001010111222211211122221111112221221122221111221112222112212122111112211121222211111111111111111111", "positions_angstrom": [[9.705, 2.914, 5.537], [5.353, 4.503, 6.948], [2.316, 9.972, 6.061], [6.454, 3.834, 11.098], [0.91, 6.389, 7.877], [1.137, 3.986, 10.932], [4.706, 9.537, 11.65], [0.956, 6.766, 6.278], [0.048, 7.502, 10.867], [6.154, 0.969, 8.143], [7.594, 1.298, 5.975], [10.492, 2.656, 8.687], [0.578, 3.699, 7.591], [7.57, 8.521, 10.624], [7.672, 3.622, 12.273], [10.352, 9.053, 10.616], [1.97, 10.486, 10.484], [9.18, 1.547, 6.313], [5.428, 10.322, 10.403], [6.654, 5.392, 6.568], [10.567, 7.033, 12.385], [2.423, 1.557, 10.169], [1.204, 1.643, 9.065], [8.57, 5.006, 12.376], [8.116, 7.922, 13.22], [5.941, 9.096, 12.627], [2.07, 4.91, 9.907], [7.882, 5.614, 7.574], [3.874, 9.891, 6.598], [2.011, 6.292, 9.063], [0.656, 4.605, 12.319], [6.491, 6.239, 10.249], [5.508, 2.968, 6.43], [4.668, 4.021, 17.399], [10.183, 0.298, 5.964], [0.75, 9.684, 6.527], [4.953, 0.424, 5.895], [7.824, 7.146, 9.866], [9.308, 1.839, 7.912], [4.546, 5.732, 14.966], [9.71, 0.77, 10.093], [7.217, 3.19, 13.732], [0.666, 5.363, 5.455], [6.073, 1.426, 6.577], [3.725, 6.947, 6.76], [9.153, 5.271, 6.729], [5.13, 4.514, 8.569], [1.527, 7.349, 10.17], [9.978, 5.592, 12.97], [10.303, 4.247, 6.27], [4.221, 5.457, 6.303], [10.351, 3.56, 10.018], [0.443, 10.27, 9.707], [8.096, 10.48, 12.198], [6.355, 4.681, 9.73], [3.804, 10.355, 8.162], [8.566, 2.451, 11.626], [2.442, 7.147, 5.824], [4.506, 8.368, 6.523], [0.769, 9.697, 8.16], [0.193, 8.203, 6.061], [7.528, 8.979, 12.215], [4.019, 8.237, 11.083], [7.91, 7.113, 8.224], [4.909, 0.551, 9.112], [2.083, 2.689, 11.251], [7.689, 4.542, 8.795], [3.937, 1.764, 9.673], [3.37, 6.848, 8.357], [3.844, 10.429, 12.685], [9.349, 6.642, 10.194], [9.246, 0.997, 11.684], [1.058, 6.738, 22.678], [1.049, 2.735, 21.11], [1.057, 5.261, 21.294], [4.556, 1.484, 22.69], [8.369, 0.919, 17.736], [2.712, 10.24, 17.534], [2.807, 5.587, 23.11], [0.743, 2.197, 15.982], [10.021, 5.846, 14.541], [6.03, 1.401, 16.15], [6.305, 4.147, 21.584], [6.307, 0.335, 23.117], [1.054, 1.48, 22.69], [8.053, 10.514, 21.296], [6.332, 3.926, 19.46], [0.943, 0.772, 17.439], [2.819, 9.255, 19.442], [5.966, 5.983, 15.834], [6.381, 5.128, 17.601], [4.58, 2.716, 19.052], [8.056, 6.736, 22.681], [4.552, 7.984, 21.103], [1.056, 10.516, 21.289], [9.65, 4.891, 17.705], [2.804, 2.777, 23.065], [8.051, 2.737, 21.105], [9.8, 8.534, 15.659], [9.843, 9.956, 17.066], [6.308, 8.026, 23.058], [8.055, 1.485, 22.689], [4.556, 10.512, 21.302], [2.806, 4.145, 21.589], [7.683, 3.616, 17.344], [0.913, 5.903, 17.447], [2.992, 3.99, 19.446], [1.236, 8.672, 17.323], [6.305, 9.398, 21.586], [9.805, 9.401, 21.575], [6.386, 10.306, 17.376], [2.77, 5.007, 17.682], [6.385, 9.259, 15.538], [4.556, 6.731, 22.685], [2.799, 8.029, 23.056], [9.798, 2.781, 23.066], [8.051, 7.986, 21.096], [0.991, 7.586, 19.017], [2.146, 3.399, 16.756], [9.807, 5.592, 23.108], [4.555, 5.26, 21.295], [9.764, 6.521, 19.245], [9.806, 8.032, 23.046], [4.546, 7.993, 19.068], [4.552, 2.733, 21.105], [2.804, 9.398, 21.581], [6.112, 6.664, 18.852], [9.86, 3.58, 16.165], [9.535, 3.742, 19.294], [3.32, 6.188, 16.021], [8.087, 7.72, 19.005], [9.807, 0.337, 23.106], [6.306, 5.585, 23.109], [9.847, 9.073, 19.262], [6.141, 1.356, 18.966], [7.869, 2.419, 19.016], [2.801, 0.335, 23.109], [6.342, 9.144, 19.442], [8.055, 5.264, 21.293], [1.058, 7.986, 21.092], [6.302, 2.778, 23.06], [9.804, 4.149, 21.589], [3.652, 1.42, 17.932], [3.228, 0.09, 15.623], [3.978, 2.381, 15.63], [8.172, 6.23, 17.325], [4.569, 9.156, 17.436], [1.07, 7.269, 15.382], [4.425, 8.976, 14.59], [7.833, 7.637, 15.345], [9.726, 0.841, 15.499], [1.79, 0.104, 13.513], [4.37, 4.206, 14.558], [1.966, 2.036, 14.489], [4.625, 6.861, 13.822], [4.83, 6.83, 11.988], [2.828, 8.747, 9.884], [7.96, 2.246, 15.518], [2.949, 6.721, 18.898], [2.184, 8.595, 14.237], [7.976, 8.909, 17.417], [0.049, 0.859, 12.552]]}, "run_times": ["melt and quench of 2 cells with the learned potential PET-MAD, 64 runs (162 atoms): 1,920 to 5,790 s each on 4 vCPUs (AMD EPYC, Intel Xeon).", "r²SCAN relaxation, 128 runs (162 atoms): 92 to 1,271 s each on 16 vCPUs (AMD EPYC, Intel Xeon).", "HSE06 single point, 4 runs (162 atoms): 438 to 804 s each on 16 vCPUs (AMD EPYC, Intel Xeon)."]}